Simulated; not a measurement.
{"formula": "Sb2S3", "space_group": "Pnma", "property": "a dopant's or impurity's charge states, levels and formation energy", "of": {"defect": "Bi on S's site", "site": ["S", "4c", 0.3759, 0.25, 0.561]}, "series": ["Guests on S's site in Sb2S3 (Pnma)", "Bi on S's site in different crystals"], "results": {"r²SCAN+rVV10": {"method": {"name": "r²SCAN+rVV10 supercell at one k-point, searched from several starting structures in PBEsol, corrected for its size, and set against HSE06's band edges, with the energies of the states that are stable or nearly so from a larger supercell of 120 atoms at four k-points", "program": "VASP 6.6.1 for the supercells and the alignment of the band edges, and our DFT code for the host's permittivities, gap in HSE06 and competing phases, with our own scripts for the search, the relaxations and the size correction", "known_error": "As it's run here, 23 levels of single acceptors were 0.20 eV from measured ones on average, or 48% of their mean depth, and mostly too deep. It gave no value for 1 more, which may be the harder ones. The tests of the method as it's run here weren't blind: the calculation, and our rules for which values count, were refined after results on those cases had been seen, though nothing was fitted to them. With earlier builds and no larger supercell, a blind test missed our pass mark on 15 acceptors, whose depths were 0.20 eV from measured ones on average (75% of the mean depth), and mostly too large. Formation energies were checked only for 8 interstitial 3d metals in Si, and were 0.43 eV (16%) from measured ones on average, and mostly too low.", "formation_energies": "They are VASP's, all raised by 0.01 eV, which is our DFT code's difference from it on single points at a charge of +1, each with its own elements. That is because VASP's PAW files here are lighter."}, "values": {"host_band_gap_in_HSE06_eV": 1.83, "stable_charges": [7, 5, 3, 1, -1], "transition_levels": [{"charges": "+7/+5", "above_valence_band_eV": 0.07, "below_conduction_band_eV": 1.76}, {"charges": "+5/+3", "above_valence_band_eV": 0.48, "below_conduction_band_eV": 1.34}, {"charges": "+3/+1", "above_valence_band_eV": 0.63, "below_conduction_band_eV": 1.19}, {"charges": "+1/-1", "above_valence_band_eV": 1.1, "below_conduction_band_eV": 0.72}], "formation_energy_with_fermi_level_at_valence_band_top_eV": {"+7": -1.99, "+6": -1.74, "+5": -1.85, "+4": -1.11, "+3": -0.88, "+2": 0.17, "+1": 0.39, "0": 1.59, "-1": 2.6}, "formation_energy_with_fermi_level_in_mid_gap_eV": 1.3, "growth_for_these_energies": {"favours_the_defect": "most", "chemical_potentials_from_elements_at_0_K_eV": {"Bi": -0.34, "S": -0.53}, "in_equilibrium_with": ["elemental Sb", "solid Bi₂S₃ from the Materials Project"]}}, "bader_charges": {"method": "Bader's partition of r²SCAN+rVV10's density in our DFT code, on VASP's structures and spins, in units of e. They are usually much smaller than formal charges.", "by_the_cell's_charge": {"+7": {"guest": 1.23, "atom_that_it_replaces": -0.86, "nearest_neighbours": [{"element": "S", "count": 3, "mean_charge": -0.68, "in_the_perfect_crystal": -0.85}]}, "+5": {"guest": 1.1, "atom_that_it_replaces": -0.86, "nearest_neighbours": [{"element": "S", "count": 2, "mean_charge": -0.78, "in_the_perfect_crystal": -0.84}]}, "+3": {"guest": 0.88, "atom_that_it_replaces": -0.86, "nearest_neighbours": [{"element": "Sb", "count": 1, "mean_charge": 0.89, "in_the_perfect_crystal": 1.28}, {"element": "S", "count": 2, "mean_charge": -0.8, "in_the_perfect_crystal": -0.84}]}, "+1": {"guest": 0.48, "atom_that_it_replaces": -0.86, "nearest_neighbours": [{"element": "Sb", "count": 2, "in_the_perfect_crystal": 1.28}, {"element": "S", "count": 1, "mean_charge": -0.8, "in_the_perfect_crystal": -0.83}]}, "−1": {"guest": -0.05, "atom_that_it_replaces": -0.86, "nearest_neighbours": [{"element": "Sb", "count": 5, "mean_charge": 1.05, "in_the_perfect_crystal": 1.28}, {"element": "S", "count": 1, "mean_charge": -0.86, "in_the_perfect_crystal": -0.83}]}}}, "second_code": {"method": "Our DFT code repeated the stable states in r²SCAN+rVV10 as single points on VASP's structures and spins, with its own PAW files and its own energies of the elements. It then searched each for a lower electronic state, with the spin free and the atoms held. The structures, the band edges, any change in a larger supercell and any hydrogen-like estimate are taken from the first calculation, so those aren't checked.", "levels_above_valence_band": {"(+7/+5)": {"VASP_eV": 0.07, "dft_eV": 0.09, "difference_as_percent_of_the_gap": 0.8}, "(+5/+3)": {"VASP_eV": 0.48, "dft_eV": 0.5}, "(+3/+1)": {"VASP_eV": 0.63, "dft_eV": 0.65, "difference_as_percent_of_the_gap": 0.6}, "(+1/−1)": {"VASP_eV": 1.1, "dft_eV": 1.11, "difference_as_percent_of_the_gap": 0.2}}, "formation_energy_from_the_elements_in_mid_gap": {"VASP_eV": 1.49, "dft_eV": 1.5, "difference_as_percent": 0.3}, "search_by_charge": {"+7": "It found no state more than 0.05 eV lower.", "+5": "It found no state more than 0.05 eV lower.", "+3": "It found no state more than 0.05 eV lower.", "+1": "It found no state more than 0.05 eV lower.", "−1": "It found no state more than 0.05 eV lower."}}, "g0w0": {"method": "Our DFT code ran G₀W₀ from r²SCAN, without spin–orbit coupling, on the host's own cell, with a k-mesh of 4×2×2, and on the defect's closed shells, with the supercell's 60 sites and one k-point. A closed shell's quasiparticle gives the level with the atoms held, and our own code corrects that for the cell's size, taking its charge as a point. VASP's energy of the relaxation that follows is added where an electron leaves, and subtracted where one arrives. A level that takes several electrons at once is the mean of its steps. These levels weren't converged in the cell's size or checked against measurements, and a d or f level can depend strongly on the functional from which G₀W₀ starts.", "host's_gap_eV": 1.91, "levels": {"(+5/+3)": {"r²SCAN+rVV10's_level_as_percent_of_HSE06's_gap": 26, "G₀W₀'s_level_above_its_valence_band_eV": 0.43, "as_percent_of_its_gap": 23, "steps": [{"from_charge": 5, "to_charge": 4, "G₀W₀'s_level_with_the_atoms_held_eV": 1.45, "r²SCAN+rVV10's_relaxation_energy_eV": 0.15, "change_in_a_larger_supercell_eV": -0.54}, {"from_charge": 3, "to_charge": 4, "G₀W₀'s_level_with_the_atoms_held_eV": -0.01, "r²SCAN+rVV10's_relaxation_energy_eV": 0.19, "change_in_a_larger_supercell_eV": -0.08}]}, "(+1/−1)": {"r²SCAN+rVV10's_level_as_percent_of_HSE06's_gap": 60, "G₀W₀'s_level_above_its_valence_band_eV": 1.14, "as_percent_of_its_gap": 60, "steps": [{"from_charge": 1, "to_charge": 0, "G₀W₀'s_level_with_the_atoms_held_eV": 1.92, "r²SCAN+rVV10's_relaxation_energy_eV": 0.66, "change_in_a_larger_supercell_eV": 0.04}, {"from_charge": -1, "to_charge": 0, "G₀W₀'s_level_with_the_atoms_held_eV": 0.53, "r²SCAN+rVV10's_relaxation_energy_eV": 0.38, "change_in_a_larger_supercell_eV": 0.06}]}}}}, "HSE06": {"method": {"name": "HSE06 supercell at one k-point, with the atoms relaxed from where r²SCAN+rVV10 left them after a search in PBEsol, and corrected for its size, with r²SCAN+rVV10's changes of energy in a larger supercell of 120 atoms at four k-points", "program": "Our DFT code, after the semilocal runs in VASP 6.6.1, with our own scripts for the search, the relaxations and the size correction", "known_error": "As it's run here, 22 levels of single acceptors were 0.12 eV from measured ones on average, or 29% of their mean depth. It gave no value for 2 more, which may be the harder ones. The tests of the method as it's run here weren't blind: the calculation, and our rules for which values count, were refined after results on those cases had been seen, though nothing was fitted to them."}, "values": {"host_band_gap_eV": 1.84, "stable_charges": [7, 5, 3, 1, -1], "transition_levels": [{"charges": "+7/+5", "above_valence_band_eV": 0.1, "below_conduction_band_eV": 1.74}, {"charges": "+5/+3", "above_valence_band_eV": 0.42, "below_conduction_band_eV": 1.42}, {"charges": "+3/+1", "above_valence_band_eV": 0.69, "below_conduction_band_eV": 1.15}, {"charges": "+1/-1", "above_valence_band_eV": 1.1, "below_conduction_band_eV": 0.73}]}}, "DD-RSH-CAM": {"method": {"name": "DD-RSH-CAM supercell at one k-point, with the atoms relaxed from where r²SCAN+rVV10 left them after a search in PBEsol, and corrected for its size, with r²SCAN+rVV10's changes of energy in a larger supercell of 120 atoms at four k-points", "program": "Our DFT code, after the semilocal runs in VASP 6.6.1, with our own scripts for the search, the relaxations and the size correction", "known_error": "As it's run here, 20 levels of single acceptors were 0.53 eV from measured ones on average, or 122% of their mean depth, and mostly too deep. We count that as a miss. It gave no value for 4 more, which may be the harder ones. The tests of the method as it's run here weren't blind: the calculation, and our rules for which values count, were refined after results on those cases had been seen, though nothing was fitted to them."}, "values": {"host_band_gap_eV": 1.81, "stable_charges": [7, 5, 3, 1, -1], "further_charges_may_be_stable": true, "transition_levels": [{"charges": "+7/+5", "above_valence_band_eV": 0.06, "below_conduction_band_eV": 1.76}, {"charges": "+5/+3", "above_valence_band_eV": 0.46, "below_conduction_band_eV": 1.36}, {"charges": "+3/+1", "above_valence_band_eV": 0.65, "below_conduction_band_eV": 1.16}, {"charges": "+1/-1", "above_valence_band_eV": 1.1, "below_conduction_band_eV": 0.72}]}}}, "formation_energy_from_the_elements_in_mid_gap": {"about": "The guest comes from its element at 0 K, and any atom that it replaces returns to its own, so no compound limits their chemical potentials. The Fermi level is in the middle of HSE06's gap, and each method has its own lowest charge there. The elements have r²SCAN's structures and magnetic orders in each method, but for weak moments and moves worth under 0.05 eV, and any change that r²SCAN found in a larger supercell is added in each. Unless it's noted otherwise, the r²SCAN and rev-vdW-DF2 values are VASP's, shifted by our DFT code's difference from it on single points in r²SCAN. The HSE06 value comes from the same code and supercells as its levels, with no dispersion forces. The rev-vdW-DF2 value comes from single points in VASP on r²SCAN's structures and spins, at each charge within 0.5 eV of the lowest in r²SCAN. HSE06's and rev-vdW-DF2's formation energies haven't been checked against measurements.", "r²SCAN+rVV10": {"program": "VASP, shifted towards our DFT code", "charge": 1, "energy_eV": 1.5}, "HSE06": {"program": "our DFT code", "charge": 1, "energy_eV": 1.44, "by_charge_with_fermi_level_at_valence_band_top_eV": {"+7": -1.87, "+5": -1.68, "+3": -0.85, "+1": 0.52, "−1": 2.73}}, "rev-vdW-DF2": {"program": "VASP, shifted towards our DFT code", "charge": 1, "energy_eV": 1.51}, "agreement": {"on_the_sign": "they agree", "spread_eV": 0.07, "spread_as_percent_of_the_mean_size": 5}}, "explaining_quantities": {"about": "These are for the first supercell, and the charges that came out stable, except those whose energy is only an estimate. Each functional relaxes from the last one's structure, and stops once it's predicted to gain under 8 meV more (16 in r²SCAN, after its first step), so distances may be a few hundredths of an Å off its own minimum, or still the last one's. One k-point can split bonds that should be equal, by as much as 6% for a soft centre in a narrow gap, and so a splitting of that size doesn't show a real distortion. A guest's move off its site may be false too. Orbitals are Kohn–Sham ones at the supercell's one k-point, which misses the band edges, and count from that functional's own valence-band top with no correction for the cell's charge, so they aren't transition levels. The nearest atoms needn't all be bonded.", "host_band_edges_on_r²SCAN+rVV10's_structure_with_the_mean_potentials_aligned": {"r²SCAN+rVV10": {"valence_band_top_eV": 0.0, "conduction_band_bottom_eV": 1.45}, "HSE06": {"valence_band_top_eV": -0.23, "conduction_band_bottom_eV": 1.6}}, "host_static_permittivity_in_r²SCAN_principal_values": [11.1, 76.5, 126.2], "r²SCAN+rVV10": {"moments_and_shares": "within VASP's atomic spheres", "nearest_atoms_of_the_replaced_atom_Å": {"Sb": [2.54, 2.55, 3.16]}, "by_charge": {"+7": {"nearest_atoms_Å": {"S": [2.51, 2.7, 2.73]}, "guest_off_its_site_Å": 0.63, "largest_move_of_a_host_atom_Å": 1.2, "the_cell's_moment_μB": 0, "highest_filled_orbital": {"eV": -0.12, "percent_on_the_guest": 0}, "lowest_empty_orbital": {"eV": 0.57, "percent_on_the_guest": 4}}, "+5": {"nearest_atoms_Å": {"S": [2.54, 2.61, 3.11], "Sb": [3.11, 3.14]}, "guest_off_its_site_Å": 1.63, "largest_move_of_a_host_atom_Å": 1.56, "the_cell's_moment_μB": 0, "highest_filled_orbital": {"eV": -0.11, "percent_on_the_guest": 2}, "lowest_empty_orbital": {"eV": 1.05, "percent_on_the_guest": 26}}, "+3": {"nearest_atoms_Å": {"S": [2.56, 2.64], "Sb": [2.91]}, "guest_off_its_site_Å": 1.65, "largest_move_of_a_host_atom_Å": 1.97, "the_cell's_moment_μB": 0, "highest_filled_orbital": {"eV": -0.01, "percent_on_the_guest": 11}, "lowest_empty_orbital": {"eV": 1.35, "percent_on_the_guest": 21}}, "+1": {"nearest_atoms_Å": {"S": [2.63], "Sb": [2.9, 3.0, 3.28]}, "guest_off_its_site_Å": 0.7, "largest_move_of_a_host_atom_Å": 0.92, "the_cell's_moment_μB": 0, "highest_filled_orbital": {"eV": 0.08, "percent_on_the_guest": 18}, "lowest_empty_orbital": {"eV": 1.47, "percent_on_the_guest": 25}}, "-1": {"nearest_atoms_Å": {"Sb": [2.9, 2.91, 3.05, 3.3, 3.3], "S": [3.38, 3.55, 3.6]}, "guest_off_its_site_Å": 0.28, "largest_move_of_a_host_atom_Å": 0.29, "the_cell's_moment_μB": 0, "highest_filled_orbital": {"eV": 0.48, "percent_on_the_guest": 35}, "lowest_empty_orbital": {"eV": 1.71, "percent_on_the_guest": 2}}}}, "HSE06": {"moments_and_shares": "Hirshfeld's and Voronoi's, in our DFT code", "nearest_atoms_of_the_replaced_atom_Å": {"Sb": [2.53, 2.53]}, "by_charge": {"+7": {"nearest_atoms_Å": {"S": [2.49, 2.67, 2.76]}, "guest_off_its_site_Å": 0.6, "largest_move_of_a_host_atom_Å": 1.1, "the_cell's_moment_μB": 0, "highest_filled_orbital": {"eV": -0.17, "percent_on_the_guest": 0}, "lowest_empty_orbital": {"eV": 1.1, "percent_on_the_guest": 3}}, "+5": {"nearest_atoms_Å": {"S": [2.53, 2.59, 3.12], "Sb": [3.09, 3.14]}, "guest_off_its_site_Å": 1.67, "largest_move_of_a_host_atom_Å": 1.58, "the_cell's_moment_μB": 0, "highest_filled_orbital": {"eV": -0.13, "percent_on_the_guest": 2}, "lowest_empty_orbital": {"eV": 1.5, "percent_on_the_guest": 22}}, "+3": {"nearest_atoms_Å": {"S": [2.56, 2.6], "Sb": [2.89]}, "guest_off_its_site_Å": 1.75, "largest_move_of_a_host_atom_Å": 2.12, "the_cell's_moment_μB": 0, "highest_filled_orbital": {"eV": -0.01, "percent_on_the_guest": 12}, "lowest_empty_orbital": {"eV": 1.9, "percent_on_the_guest": 13}}, "+1": {"nearest_atoms_Å": {"S": [2.57], "Sb": [2.9, 2.99]}, "guest_off_its_site_Å": 0.72, "largest_move_of_a_host_atom_Å": 0.94, "the_cell's_moment_μB": 0, "highest_filled_orbital": {"eV": 0.1, "percent_on_the_guest": 15}, "lowest_empty_orbital": {"eV": 1.98, "percent_on_the_guest": 16}}, "-1": {"nearest_atoms_Å": {"Sb": [2.89, 2.89, 3.03, 3.34, 3.34], "S": [3.38, 3.56, 3.61]}, "guest_off_its_site_Å": 0.27, "largest_move_of_a_host_atom_Å": 0.31, "the_cell's_moment_μB": 0, "highest_filled_orbital": {"eV": 0.47, "percent_on_the_guest": 28}, "lowest_empty_orbital": {"eV": 2.16, "percent_on_the_guest": 2}}}}, "DD-RSH-CAM": {"moments_and_shares": "Hirshfeld's and Voronoi's, in our DFT code", "nearest_atoms_of_the_replaced_atom_Å": {"Sb": [2.53, 2.53]}, "by_charge": {"+7": {"nearest_atoms_Å": {"S": [2.49, 2.68, 2.76]}, "guest_off_its_site_Å": 0.58, "largest_move_of_a_host_atom_Å": 1.1, "the_cell's_moment_μB": 0, "highest_filled_orbital": {"eV": -0.2, "percent_on_the_guest": 0}, "lowest_empty_orbital": {"eV": 1.1, "percent_on_the_guest": 3}}, "+5": {"nearest_atoms_Å": {"S": [2.53, 2.6, 3.12], "Sb": [3.09, 3.14]}, "guest_off_its_site_Å": 1.66, "largest_move_of_a_host_atom_Å": 1.58, "the_cell's_moment_μB": 0, "highest_filled_orbital": {"eV": -0.15, "percent_on_the_guest": 2}, "lowest_empty_orbital": {"eV": 1.52, "percent_on_the_guest": 20}}, "+3": {"nearest_atoms_Å": {"S": [2.55, 2.62], "Sb": [2.91]}, "guest_off_its_site_Å": 1.69, "largest_move_of_a_host_atom_Å": 2.04, "the_cell's_moment_μB": 0, "highest_filled_orbital": {"eV": -0.02, "percent_on_the_guest": 10}, "lowest_empty_orbital": {"eV": 1.8, "percent_on_the_guest": 15}}, "+1": {"nearest_atoms_Å": {"S": [2.58], "Sb": [2.9, 2.99]}, "guest_off_its_site_Å": 0.73, "largest_move_of_a_host_atom_Å": 0.94, "the_cell's_moment_μB": 0, "highest_filled_orbital": {"eV": 0.08, "percent_on_the_guest": 14}, "lowest_empty_orbital": {"eV": 1.95, "percent_on_the_guest": 16}}, "-1": {"nearest_atoms_Å": {"Sb": [2.9, 2.89, 3.05, 3.33, 3.33], "S": [3.38, 3.55, 3.6]}, "guest_off_its_site_Å": 0.28, "largest_move_of_a_host_atom_Å": 0.3, "the_cell's_moment_μB": 0, "highest_filled_orbital": {"eV": 0.46, "percent_on_the_guest": 28}, "lowest_empty_orbital": {"eV": 2.14, "percent_on_the_guest": 2}}}}}, "structure": {"host": {"relaxed_in": "r²SCAN+rVV10", "relaxed_by": "our DFT code", "cell": {"a": 11.467, "b": 3.841, "c": 11.223}, "sites": [["Sb", "4c", 0.029, 0.25, 0.1735], ["Sb", "4c", 0.3524, 0.25, 0.9652], ["S", "4c", 0.0497, 0.25, 0.6223], ["S", "4c", 0.2047, 0.25, 0.3092], ["S", "4c", 0.3759, 0.25, 0.561]], "starting_structure": "a calculated one from the Materials Project"}, "defect_in_r²SCAN+rVV10": {"supercell_vectors_Å": [[0.0, 0.0, -11.223], [0.0, -11.467, 0.0], [-11.522, 0.0, 0.0]], "the_16_nearest_atoms_from_the_guest_by_charge_Å": {"+7": [["S", -0.01, -1.19, -2.21], ["S", 1.47, 1.97, -1.12], ["S", -1.71, 1.84, -1.06], ["Sb", -0.15, 1.19, -3.01], ["Sb", 1.93, 1.12, 2.36], ["Sb", -2.35, 0.93, 2.19], ["S", 3.59, -0.26, 0.49], ["Sb", 1.93, -3.2, -0.44], ["S", 1.77, -1.25, 3.17], ["Sb", -2.17, -3.15, -0.43], ["S", -2.03, -1.33, 3.14], ["S", -4.01, -0.29, 0.56], ["Sb", 3.68, 0.95, -2.0], ["S", -0.13, 1.63, 4.01], ["S", -0.11, -4.29, 1.28], ["Sb", -3.96, 0.96, -2.08]], "+5": [["S", -2.48, 0.0, -0.54], ["S", -0.32, -0.89, 2.44], ["Sb", -0.3, 2.59, 1.69], ["S", -0.27, 2.58, -1.72], ["Sb", -0.31, -2.74, -1.49], ["S", 1.58, -1.83, -3.1], ["Sb", 1.67, 1.73, -3.21], ["S", 1.51, -3.73, 0.27], ["Sb", -2.27, 1.68, -2.93], ["S", 3.39, -0.71, 2.35], ["Sb", 3.73, 1.48, 1.22], ["S", -2.21, -1.9, -3.13], ["S", -2.15, -3.69, 0.24], ["S", 1.58, 2.34, 3.28], ["Sb", -4.06, 1.39, 0.91], ["Sb", 1.63, -0.09, 4.14]], "+3": [["S", -0.45, -1.37, 2.11], ["S", -2.45, -0.38, -0.91], ["Sb", -1.48, 2.49, 0.24], ["S", -0.54, 2.54, -2.25], ["Sb", -0.48, -2.95, -1.92], ["S", 1.43, 1.7, 2.81], ["Sb", 3.55, 0.83, 0.79], ["S", 3.25, -1.3, 1.97], ["S", -2.37, 1.73, 2.82], ["Sb", 1.46, -0.57, 3.84], ["Sb", 1.6, 1.39, -3.67], ["S", 1.42, -4.06, -0.16], ["Sb", -4.28, 0.78, 0.45], ["Sb", -2.46, 1.42, -3.42], ["Sb", -2.37, -0.57, 3.78], ["S", 1.43, -2.22, -3.64]], "+1": [["S", -1.15, -0.64, 2.28], ["Sb", -1.97, 2.11, 0.31], ["Sb", 2.34, 1.63, 0.91], ["Sb", -1.59, -2.35, -1.63], ["S", 0.38, -3.39, 0.21], ["S", 2.42, -0.46, 2.42], ["Sb", 2.33, -2.3, -1.55], ["S", -3.61, 0.37, -0.44], ["S", 0.38, -1.6, -3.28], ["Sb", 0.51, 2.06, -3.33], ["S", 0.47, 2.43, 3.21], ["S", -1.54, 3.25, -1.88], ["Sb", 0.46, 0.11, 4.1], ["S", 4.14, 0.37, -0.4], ["S", 2.33, 3.13, -1.8], ["S", -3.45, -3.37, 0.24]], "-1": [["Sb", 2.08, 1.47, 1.4], ["Sb", -2.1, 1.49, 1.36], ["Sb", 0.03, 1.94, -2.36], ["Sb", 1.93, -2.44, -1.1], ["Sb", -1.92, -2.45, -1.12], ["S", 0.01, -1.81, -2.85], ["S", 0.01, -3.49, 0.63], ["S", -1.96, -0.53, 2.96], ["S", 1.99, -0.54, 2.99], ["S", -1.88, 3.15, -1.2], ["S", 3.87, 0.23, 0.11], ["S", 1.95, 3.16, -1.21], ["S", -3.9, 0.23, 0.12], ["S", 0.02, 2.37, 3.7], ["Sb", -0.01, 0.12, 4.69], ["Sb", -3.82, 2.07, -2.55]]}}}, "notes": {"on all the methods": ["Charges from +7 to −1 were calculated, in a supercell of 60 atoms whose images lie 11.2 Å apart. There, at one mean-value k-point, away from Γ, VASP relaxed 255 defect structures with PBEsol, and then, with r²SCAN+rVV10, the best at each charge that the defect held. A relaxation stops, often at its first step in the second functional, once it is predicted to gain under 4 meV more in the first or 8 meV in the second (16 after its first step), and that gain is counted. One that runs out of steps may have up to 50 meV left. The size correction (after Kumagai and Oba) uses a static permittivity of 11 to 126 by axis. Of the structures in PBEsol, 80 began from random distortions on the reported site, at charges of +7, +6, +5, +4, +3, +1, 0 and −1, and 18 of these came to no usable end. Where PBEsol left other forms near the best there, the lowest few were relaxed in r²SCAN+rVV10 too. Last, 18 in PBEsol began from the best structure of a nearby charge, which led to a lower state at a charge of +3. That stage, with its finds carried to nearby charges, lowered the first supercell's own state by 0.40 eV at +3. Since the first supercell's size can decide between close structures, seven more of them, at charges of +7, +6, +5, +4 and +1, were relaxed in r²SCAN+rVV10 in a larger one too. So was one that came of relaxing a winner's structure at a nearby charge in the first supercell, at a charge of +5. For the charge +7 such a structure lies 0.52 eV (29% of HSE06's gap) below the earlier choice there, and 0.25 eV above it in the first supercell. It takes that one's place in both cells. A structure that was replaced didn't go on to the hybrids, in which it could be the lower. Each of three sites of S had its own search through the charges. The numbers here are for the site S3, on which the defect costs least in r²SCAN+rVV10, to within 0.05 eV, at a charge of +1.", "The levels on the other sites are only for information, and are from r²SCAN+rVV10's energies in the first supercell, counted from HSE06's valence-band top. On S2 it costs 0.14 eV more in mid-gap, and has (+5/−1) at 0.90 eV. On S1 it costs 0.22 eV more in mid-gap, and has (+5/0) at 0.93 eV; (0/−1) at 0.97 eV.", "Only the nearest neighbours are listed, so longer bonds may be left out.", "An element's sites are numbered in the order in which the structure lists them.", "Every value leaves out spin–orbit coupling, which in r²SCAN+rVV10 narrows the host's gap by 0.06 eV (4%).", "The host was relaxed with its symmetry kept. On a coarser k-mesh that both codes took, VASP's gap with the supercell's PAW files differs from our DFT code's in HSE06 by −0.042 eV (−2.3%), and in DD-RSH-CAM by −0.082 eV (−4.5%). The conduction-band bottom is set by our DFT code's gap, so depths below it from VASP's cells would change by as much against VASP's own.", "DD-RSH-CAM's share of exact exchange comes from the electronic permittivity in r²SCAN, and wasn't made self-consistent. Fitted to the screening in the random-phase approximation on r²SCAN's bands, its inverse range is 1.24 Å⁻¹.", "The search can still miss a lower structure. In 91 settled defects of a random sample, twelve further random starting structures at each charge that they held lowered the least energy at some Fermi level by over 0.1 eV in 11, in r²SCAN's first supercell. The median of those falls was 0.4 eV (17% of the gap), and the largest 1.9 eV. Counting unstable charges too, 27 of 424 states fell by over 0.1 eV. This record's values include no such further random structures.", "At a charge of +3, the search's last stage replaced its earlier state, for a gain of under 0.5 eV. That earlier state could still be the lower in a larger supercell or a hybrid.", "To scale any error here, 0.1 eV is 5.5% of this crystal's gap in HSE06. The tests and other runs of ours that the methods' notes cite mostly used earlier builds of the programs."], "on r²SCAN+rVV10": ["Aligned by the mean electrostatic potential, HSE06's valence-band top lies 0.23 eV below r²SCAN+rVV10's, and its conduction-band bottom 0.15 eV above r²SCAN+rVV10's, whose gap is 1.45 eV with the supercell's settings. Unless it is said below, a deep level stays put while those edges move, so its depth changes by that edge's shift.", "With r²SCAN+rVV10, VASP also relaxed the states that are stable or nearly so in a larger supercell, of 120 atoms whose images lie 16.0 Å apart, and corrected them likewise. That changed their energies by +1.24 eV at +7, +1.11 eV at +6, +0.82 eV at +5, +0.29 eV at +4, +0.21 eV at +3, −0.03 eV at +2, −0.05 eV at +1, −0.01 eV at 0 and +0.05 eV at −1. In that cell they and the perfect crystal were last relaxed with four k-points in place of one, which by itself changed their energies by up to 0.01 eV, except that a state with a trapped or a widely spread carrier kept one, and takes that change from a state without it. The results include those changes, while the structures and the relaxation that follows a capture are the first cell's. Any other charge takes the change of the nearest one that was repeated, or of that one's earlier structure where the larger cell chose another. Counting from the valence-band top, and with the structures that the larger cell chose, the first cell alone gave (+7/+5) at 0.28 eV; (+5/+1) at 0.78 eV; (+1/−1) at 1.05 eV. A still larger cell might move (+7/+5), (+5/+3) and (+3/+1) by up to as much again, either way.", "The level (+7/+5) takes more than one electron at once (negative U), and there the charge +6 lies 0.18 eV higher. The level (+5/+3) takes more than one electron at once (negative U), and there the charge +4 lies 0.25 eV higher. The level (+3/+1) takes more than one electron at once (negative U), and there the charge +2 lies 0.42 eV higher. The level (+1/−1) takes more than one electron at once (negative U), and there the charge 0 lies 0.10 eV higher.", "At a charge of −1, it has 5 Sb at 2.90 to 3.30 Å and 1 S at 3.38 Å, where S had 5 Sb at 2.54 to 3.42 Å and 1 S at 3.44 Å, and lies 0.3 Å off the site. At a charge of +1, it has 1 S at 2.63 Å and 2 Sb at 2.90 to 3.00 Å, where S had 2 Sb at 2.54 Å, and lies 0.7 Å off the site, and one Sb atom has moved 0.9 Å off its site. At a charge of +3, it has 2 S at 2.56 to 2.64 Å and 1 Sb at 2.91 Å, where S had 2 Sb at 2.54 Å (of which 1 Sb is now 3.73 Å away), and lies 1.7 Å off the site, and one Sb atom has moved 2.0 Å away from the defect's site. At a charge of +5, it has 2 S at 2.54 to 2.61 Å, where S had 2 Sb at 2.54 Å (of which 2 Sb are now 3.11 to 4.20 Å away), and lies 1.6 Å off the site, and one Sb atom has moved 1.6 Å away from the defect's site. At a charge of +7, it has 3 S at 2.51 to 2.73 Å, where S had 2 Sb at 2.54 Å (of which 2 Sb are now 3.25 to 3.35 Å away), and lies 0.6 Å off the site, and one S atom has moved 1.2 Å off its site.", "At a charge of −1 the defect can capture a hole from the valence-band top, which frees 1.00 eV. The atoms then move, by 4.2 amu^½ Å in mass-weighted distance, and give 0.38 eV to phonons, so the emission peaks at 0.62 eV. Of that relaxation, 0.11 eV is the correction for the cell's size, mostly for the ions' polarisation beyond it. The motion and its forces are only those within the cell. By the forces that set off that motion, the phonons' mean energy is 19 meV, and so the Huang–Rhys factor is 20. That makes the band 0.20 eV wide at half its height in the cold, and 0.34 eV at 300 K. The two states' parabolas cross 0.26 eV up, which is the classical barrier to capture without light. Any error in HSE06's gap passes into these energies. This capture is at the level (0/−1), 1.00 eV above the valence-band top and 0.82 eV below the conduction-band bottom. That isn't among the levels above, since the state at a charge of 0 misses being stable by 0.10 eV where it comes nearest. In that state, with one unpaired electron and 59% of the atoms' spin on one Bi, it has 5 Sb at 2.91 to 3.33 Å and 1 S at 3.35 Å, where S had 5 Sb at 2.54 to 3.42 Å and 1 S at 3.44 Å. Stiff modes rule the phonons' mean energy, so the Huang–Rhys factor is a lower bound. In our tests of an earlier version of this method in GaN, emission peaks were 0.15 to 0.9 eV too low, or 4 to 26% of its gap.", "Spin–orbit coupling is left out, and could move a level in the 6p shell of Bi by half an eV or more, though hardly one in its 6s shell. That near the valence-band top, and at so high a charge, (+7/+5) may not lie in the gap at all, given the error of the correction for the cell's size. At a charge of +7 the correction for the cell's size is 0.0 eV. It takes the charge as a point, and hasn't been tested here at so high a charge, so what rests on that state is less sure than usual. No sure result came of the search for a distortion that traps an electron at a charge of +1, so a lower state at a charge of 0 may have been missed.", "With the Fermi level less than 0.37 eV above the valence-band top its energy is below zero, so it would form until it had pushed the Fermi level back.", "The level (+7/+5) lies inside r²SCAN's own valence band, and would leave the gap if it moved with that edge to HSE06's.", "The chemical potentials rest on energies at 0 K in r²SCAN+rVV10, by our DFT code, of the elements, the host and any competing phases, each relaxed within its symmetry and searched for lower magnetic states in small cells. Those phases were picked from lists of known and predicted crystals by earlier calculations and learned potentials' estimates, so one may have been missed. Unmeasured cells that seem to be only the host with a little of the guest weren't counted."], "on HSE06": ["Our DFT code then relaxed the perfect cell and nine of the defect's structures in HSE06, on the same lattice but without dispersion forces. The perfect cell's atoms moved by up to 0.03 Å, which gained 0.14 eV, and the defect's structures were given the same moves beforehand. The valence-band top and the gap of 1.84 eV are HSE06's by our DFT code for the crystal's own cell, whose atoms were relaxed likewise, but on a k-mesh and with its symmetry kept. That widened the gap by 0.01 eV.", "At each structure's end our DFT code searched for a lower electronic state, with the net spin free. The atoms were held in that search, so it can miss a state that is lower only once they have moved. For the states that count it found none more than 0.03 eV lower.", "With r²SCAN+rVV10, VASP also relaxed the states that are stable or nearly so in a larger supercell, of 120 atoms whose images lie 16.0 Å apart, and corrected them likewise. That changed their energies by +1.24 eV at +7, +1.11 eV at +6, +0.82 eV at +5, +0.29 eV at +4, +0.21 eV at +3, −0.03 eV at +2, −0.05 eV at +1, −0.01 eV at 0 and +0.05 eV at −1. In that cell they and the perfect crystal were last relaxed with four k-points in place of one, which by itself changed their energies by up to 0.01 eV, except that a state with a trapped or a widely spread carrier kept one, and takes that change from a state without it. HSE06 wasn't run in that cell, and its energies at those charges are given the same changes. A still larger cell might move a level by up to as much again, either way. Any other charge takes the change of the nearest one that was repeated, or of that one's earlier structure where the larger cell chose another.", "As the Fermi level rises through the gap, the defect's charge goes from +7 to +5, then +3, then +1, then −1. (+7/+5) lies 0.10 eV above the valence-band top and 1.74 eV below the conduction-band bottom. It takes more than one electron at once (negative U), and there the charge +6 lies 0.19 eV higher. (+5/+3) lies 0.42 eV above the valence-band top and 1.42 eV below the conduction-band bottom. It takes more than one electron at once (negative U), and there the charge +4 lies 0.36 eV higher. (+3/+1) lies 0.69 eV above the valence-band top and 1.15 eV below the conduction-band bottom. It takes more than one electron at once (negative U), and there the charge +2 lies 0.32 eV higher. (+1/−1) lies 1.10 eV above the valence-band top and 0.73 eV below the conduction-band bottom. It takes more than one electron at once (negative U), and there the charge 0 lies 0.16 eV higher.", "Counting from the valence-band top, the study from r²SCAN+rVV10's energies, in HSE06's gap of 1.83 eV on r²SCAN's structure, has (+7/+5) at 0.07 eV; (+5/+3) at 0.48 eV; (+3/+1) at 0.63 eV; (+1/−1) at 1.10 eV.", "At a charge of −1, it has 5 Sb at 2.89 to 3.34 Å and 1 S at 3.38 Å, where S had 5 Sb at 2.53 to 3.45 Å and 1 S at 3.45 Å, and lies 0.3 Å off the site. At a charge of +1, it has 1 S at 2.57 Å and 2 Sb at 2.90 to 2.99 Å, where S had 2 Sb at 2.53 Å, and lies 0.7 Å off the site, and one Sb atom has moved 0.9 Å off its site. At a charge of +3, it has 2 S at 2.56 to 2.60 Å and 1 Sb at 2.89 Å, where S had 2 Sb at 2.53 Å (of which 1 Sb is now 3.84 Å away), and lies 1.8 Å off the site, and one Sb atom has moved 2.1 Å away from the defect's site. At a charge of +5, it has 2 S at 2.53 to 2.59 Å, where S had 2 Sb at 2.53 Å (of which 2 Sb are now 3.09 to 4.24 Å away), and lies 1.7 Å off the site, and one Sb atom has moved 1.6 Å away from the defect's site. At a charge of +7, it has 3 S at 2.49 to 2.76 Å, where S had 2 Sb at 2.53 Å (of which 2 Sb are now 3.42 to 3.51 Å away), and lies 0.6 Å off the site, and 3 S atoms have moved 0.8 to 1.1 Å off their sites.", "The defect's own relaxation in HSE06 gained 0.18 eV at +7, 0.11 eV at +6, 0.07 eV at +5, 0.05 eV at +4, 0.11 eV at +3, 0.06 eV at +2, 0.05 eV at +1, 0.01 eV at 0 and 0.03 eV at −1.", "The following capture's numbers are only for information, and aren't settled, since one of its two states isn't counted as stable. At a charge of −1 the defect can capture a hole from the valence-band top, which frees 0.94 eV. The atoms then move, by 4.7 amu^½ Å in mass-weighted distance, and give 0.43 eV to phonons, so the emission peaks at 0.51 eV. Of that relaxation, 0.12 eV is the correction for the cell's size, mostly for the ions' polarisation beyond it. The motion and its forces are only those within the cell. By the forces that set off that motion, the phonons' mean energy is 20 meV, and so the Huang–Rhys factor is 22. That makes the band 0.22 eV wide at half its height in the cold, and 0.36 eV at 300 K. The two states' parabolas cross 0.15 eV up, which is the classical barrier to capture without light. Any error in HSE06's gap passes into these energies. This capture is at the level (0/−1), 0.94 eV above the valence-band top and 0.90 eV below the conduction-band bottom. That isn't among the levels above, since the state at a charge of 0 misses being stable by 0.16 eV where it comes nearest. In that state, with one unpaired electron and 53% of the atoms' spin on one Bi, it has 5 Sb at 2.90 to 3.36 Å and 1 S at 3.35 Å, where S had 5 Sb at 2.53 to 3.45 Å and 1 S at 3.45 Å, and lies 0.3 Å off the site.", "Spin–orbit coupling is left out, and could move a level in the 6p shell of Bi by half an eV or more, though hardly one in its 6s shell. That near the valence-band top, and at so high a charge, (+7/+5) may not lie in the gap at all, given the error of the correction for the cell's size. At a charge of +7 the correction for the cell's size is −0.6 eV. It takes the charge as a point, and hasn't been tested here at so high a charge, so what rests on that state is less sure than usual. No sure result came of the search for a distortion that traps an electron at a charge of +1, so a lower state at a charge of 0 may have been missed."], "on DD-RSH-CAM": ["Our DFT code then relaxed the perfect cell and nine of the defect's structures in DD-RSH-CAM, on the same lattice but without dispersion forces. The perfect cell's atoms moved by up to 0.03 Å, which gained 0.10 eV, and the defect's structures were given the same moves beforehand. The valence-band top and the gap of 1.81 eV are DD-RSH-CAM's by our DFT code for the crystal's own cell, whose atoms were relaxed likewise, but on a k-mesh and with its symmetry kept. That widened the gap by 0.01 eV. DD-RSH-CAM's share of exact exchange falls from 100% at short range to 9% at long range, which is the inverse of the crystal's electronic permittivity, and is half way between at 0.4 Å.", "At each structure's end our DFT code searched for a lower electronic state, with the net spin free. The atoms were held in that search, so it can miss a state that is lower only once they have moved. For the states that count it found none more than 0.03 eV lower.", "With r²SCAN+rVV10, VASP also relaxed the states that are stable or nearly so in a larger supercell, of 120 atoms whose images lie 16.0 Å apart, and corrected them likewise. That changed their energies by +1.24 eV at +7, +1.11 eV at +6, +0.82 eV at +5, +0.29 eV at +4, +0.21 eV at +3, −0.03 eV at +2, −0.05 eV at +1, −0.01 eV at 0 and +0.05 eV at −1. In that cell they and the perfect crystal were last relaxed with four k-points in place of one, which by itself changed their energies by up to 0.01 eV, except that a state with a trapped or a widely spread carrier kept one, and takes that change from a state without it. DD-RSH-CAM wasn't run in that cell, and its energies at those charges are given the same changes. A still larger cell might move a level by up to as much again, either way. Any other charge takes the change of the nearest one that was repeated, or of that one's earlier structure where the larger cell chose another.", "As the Fermi level rises through the gap, the defect's charge goes from +7 to +5, then +3, then +1, then −1. (+7/+5) lies 0.06 eV above the valence-band top and 1.76 eV below the conduction-band bottom. It takes more than one electron at once, but there the charge +6 lies 0.02 eV higher, so near that a negative U isn't shown. (+5/+3) lies 0.46 eV above the valence-band top and 1.36 eV below the conduction-band bottom. It takes more than one electron at once (negative U), and there the charge +4 lies 0.30 eV higher. (+3/+1) lies 0.65 eV above the valence-band top and 1.16 eV below the conduction-band bottom. It takes more than one electron at once (negative U), and there the charge +2 lies 0.26 eV higher. (+1/−1) lies 1.10 eV above the valence-band top and 0.72 eV below the conduction-band bottom. It takes more than one electron at once (negative U), and there the charge 0 lies 0.16 eV higher.", "Counting from the valence-band top, the study from r²SCAN+rVV10's energies, in HSE06's gap of 1.8 eV, has (+7/+5) at 0.07 eV; (+5/+3) at 0.48 eV; (+3/+1) at 0.63 eV; (+1/−1) at 1.10 eV. That puts (+7/+5) 1.76 eV, (+5/+3) 1.34 eV, (+3/+1) 1.19 eV and (+1/−1) 0.72 eV below HSE06's conduction-band bottom.", "At a charge of −1, it has 5 Sb at 2.89 to 3.33 Å and 1 S at 3.38 Å, where S had 5 Sb at 2.53 to 3.44 Å and 1 S at 3.45 Å, and lies 0.3 Å off the site. At a charge of +1, it has 1 S at 2.58 Å and 2 Sb at 2.90 to 2.99 Å, where S had 2 Sb at 2.53 Å, and lies 0.7 Å off the site, and one Sb atom has moved 0.9 Å off its site. At a charge of +3, it has 2 S at 2.55 to 2.62 Å and 1 Sb at 2.91 Å, where S had 2 Sb at 2.53 Å (of which 1 Sb is now 3.77 Å away), and lies 1.7 Å off the site, and one Sb atom has moved 2.0 Å away from the defect's site. At a charge of +5, it has 2 S at 2.53 to 2.60 Å, where S had 2 Sb at 2.53 Å (of which 2 Sb are now 3.09 to 4.23 Å away), and lies 1.7 Å off the site, and one Sb atom has moved 1.6 Å away from the defect's site. At a charge of +7, it has 3 S at 2.49 to 2.76 Å, where S had 2 Sb at 2.53 Å (of which 2 Sb are now 3.41 to 3.49 Å away), and lies 0.6 Å off the site, and 3 S atoms have moved 0.8 to 1.1 Å off their sites.", "The defect's own relaxation in DD-RSH-CAM gained 0.15 eV at +7, 0.08 eV at +6, 0.05 eV at +5, 0.03 eV at +4, 0.06 eV at +3, 0.04 eV at +2, 0.04 eV at +1, 0.01 eV at 0 and 0.02 eV at −1.", "The following capture's numbers are only for information, and aren't settled, since one of its two states isn't counted as stable. At a charge of −1 the defect can capture a hole from the valence-band top, which frees 0.94 eV. The atoms then move, by 4.5 amu^½ Å in mass-weighted distance, and give 0.40 eV to phonons, so the emission peaks at 0.54 eV. Of that relaxation, 0.11 eV is the correction for the cell's size, mostly for the ions' polarisation beyond it. The motion and its forces are only those within the cell. By the forces that set off that motion, the phonons' mean energy is 20 meV, and so the Huang–Rhys factor is 21. That makes the band 0.21 eV wide at half its height in the cold, and 0.35 eV at 300 K. The two states' parabolas cross 0.18 eV up, which is the classical barrier to capture without light. Any error in DD-RSH-CAM's gap passes into these energies. This capture is at the level (0/−1), 0.94 eV above the valence-band top and 0.87 eV below the conduction-band bottom. That isn't among the levels above, since the state at a charge of 0 misses being stable by 0.16 eV where it comes nearest. In that state, with one unpaired electron and 51% of the atoms' spin on one Bi, it has 5 Sb at 2.89 to 3.35 Å and 1 S at 3.35 Å, where S had 5 Sb at 2.53 to 3.44 Å and 1 S at 3.45 Å, and lies 0.3 Å off the site.", "Spin–orbit coupling is left out, and could move a level in the 6p shell of Bi by half an eV or more, though hardly one in its 6s shell. That near the valence-band top, and at so high a charge, (+7/+5) may not lie in the gap at all, given the error of the correction for the cell's size. At a charge of +7 the correction for the cell's size is −0.5 eV. It takes the charge as a point, and hasn't been tested here at so high a charge, so what rests on that state is less sure than usual. No sure result came of the search for a distortion that traps an electron at a charge of +1, so a lower state at a charge of 0 may have been missed."]}, "run_times": ["HSE06 single point, with a search for lower states, in our DFT code, 2 runs (60 atoms): 132 to 329 s each on 8 vCPUs (AMD EPYC, Intel Xeon).", "HSE06 relaxation, with a search for lower states, in our DFT code (60 atoms): 11 s on one H100.", "HSE06 band edges of the host in our DFT code, 2 runs (20 atoms): 21 to 49 s each on 16 vCPUs (AMD EPYC, Intel Xeon).", "HSE06 relaxation of the host's own cell in our DFT code (20 atoms): 162 s on 8 vCPUs (Intel Xeon).", "HSE06 relaxation, with a search for lower states, in our DFT code, 10 runs (60 atoms): 416 to 2,329 s each on 8 vCPUs (AMD EPYC, Intel Xeon).", "DD-RSH-CAM single point, with a search for lower states, in our DFT code, 2 runs (60 atoms): 189 to 291 s each on 8 vCPUs (AMD EPYC).", "DD-RSH-CAM relaxation, with a search for lower states, in our DFT code, 11 runs (60 atoms): 157 to 2,128 s each on 8 vCPUs (AMD EPYC, Intel Xeon).", "DD-RSH-CAM band edges of the host in our DFT code, 2 runs (20 atoms): 25 to 55 s each on 16 vCPUs (AMD EPYC, Intel Xeon).", "DD-RSH-CAM relaxation of the host's own cell in our DFT code (20 atoms): 129 s on 8 vCPUs (AMD EPYC).", "HSE06 single point of a reference in our DFT code, 2 runs (2 to 32 atoms): 16 to 44 s each on 8 vCPUs (AMD EPYC).", "r²SCAN+rVV10 single point, with a search for lower states, in our DFT code, 6 runs (60 atoms): 50 to 159 s each on 8 vCPUs (Intel Xeon).", "r²SCAN+rVV10 single point of a reference in our DFT code, 2 runs (2 to 32 atoms): 5 to 6 s each on 8 vCPUs (AMD EPYC, Intel Xeon).", "G₀W₀ of the host in our DFT code (20 atoms): 67 s on 16 vCPUs (Intel Xeon).", "G₀W₀ of a doped supercell in our DFT code, 4 runs (60 atoms): 63 to 201 s each on 16 vCPUs (AMD EPYC, Intel Xeon)."]}